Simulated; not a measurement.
{"formula": "MgBeO2", "space_group": "Pna2_1", "property": "point defect", "of": {"defect": "Mg on Be's site"}, "method": {"name": "HSE06 supercell at one k-point, with the atoms held where r²SCAN left them after a search in PBEsol, and corrected for its size", "program": "VASP 6.6.1, with our DFT code for the band gap and the permittivities, and pydefect 0.10.1 for the correction"}, "notes": ["Charges from +2 to −2 were calculated, in a supercell of 128 atoms whose images lie 11.1 Å apart. There, at one mean-value k-point, away from Γ, VASP relaxed 17 defect structures with PBEsol, and then, with r²SCAN, the best at each charge that the defect held. A relaxation stops, often at its first step in the second functional, once it is predicted to gain under 4 meV more in the first or 8 meV in the second, and that gain is counted. One that runs out of steps may have up to 50 meV left. The size correction (after Kumagai and Oba) uses a static permittivity of 6.5 to 7.8 by axis.", "An electron that might trap itself beside it wasn't sought.", "The remaining notes are on the crystal's structure and ground state.", "The gap in r²SCAN is typically 20 to 30% too narrow, by our tests."], "caution": "Some of these results are doubtful; see the notes after them.", "structure": {"cell": {"a": 5.135, "b": 6.017, "c": 4.679}, "sites": [["Mg", "4a", 0.099, 0.1213, 0], ["Be", "4a", 0.0703, 0.6247, 0.0152], ["O", "4a", 0.0468, 0.5982, 0.3634], ["O", "4a", 0.1083, 0.1504, 0.4261]], "relaxed_in": "r²SCAN", "starting_structure": "a calculated one from the Alexandria database"}, "values": {"stable_charges": null, "transition_levels": null}, "ground_state": {"method": "r²SCAN", "program": "our DFT code", "energy_above_hull_meV_per_atom": 103, "magnetic_order": "none"}, "notes_on_the_results": {"notes": ["VASP then ran HSE06 on two of the defect's structures and on the perfect cell, with the atoms held. Those are the states that were stable in r²SCAN or might become so, and the hybrid hasn't tested any other charge. The valence-band top is the perfect cell's highest level, moved by r²SCAN's step from its k-point to the true top, and the gap of 6.6 eV is HSE06's by our DFT code.", "Its levels in HSE06 aren't settled, since the study in r²SCAN, with self-interaction taken out, traps a hole on it, and the hybrid binds it less than that study does, and by under 0.6 eV if at all, on a structure from that study.", "Counting from the valence-band top, the study from r²SCAN's energies, in the same gap, has (+1/0) at 0.86 eV. That study's energy at a charge of +1 isn't plain r²SCAN's, whose self-interaction tends to spread a carrier. The trapped hole's energy is taken from its orbital, as calculated in the same structure without that carrier. Not all of that study's levels are settled.", "These further numbers aren't settled. By HSE06's own states, at +1 and 0, (+1/0) lies 0.02 eV above the valence-band top."], "on_the_method": {"known_error": "This sort of defect wasn't checked systematically, but donors' levels deeper than 0.1 eV were 0.3 eV from measured ones on average, and anion vacancies' 0.5 eV."}}, "run_times": {"this_property": ["Our DFT code, r²SCAN single point (16 atoms, 72 k-points): 13 s on 4 vCPUs (Intel Xeon).", "Our DFT code, HSE06 single point with band energies (16 atoms, 36 k-points, bands at 1 k-point): 20 s on 16 vCPUs (Intel Xeon).", "Our DFT code, r²SCAN single point with band energies (16 atoms, 180 k-points, bands at 4 k-points): 17 s on 4 vCPUs (Intel Xeon).", "Our DFT code, r²SCAN DFPT Γ-point phonons, permittivity and Born charges with their ground state (16 atoms, 72 k-points, further k-points of its own for the field's response): 23 s on 16 vCPUs (AMD EPYC).", "pydefect, finite-size charge corrections, 22 runs: 2 to 4 s each on 4 vCPUs, summing to 54 s.", "Its runs, timed or not, include those on the perfect crystal, and the semilocal search for the defect's structures."]}}